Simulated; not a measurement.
{"formula": "C8H7Cl2N3S", "space_group": "P-1", "property": "band gap", "method": {"name": "HSE06, without phonons or spin–orbit coupling, but for the values that name the coupling", "program": "dft", "known_error": ""}, "notes": ["Coordinates of k are in the reciprocal axes of the conventional cell."], "values": {"band_gap_eV": 2.93, "gap_type": "indirect", "valence_top_at": "zone-boundary point k = (0, 0.5, −0.5)", "conduction_bottom_at": "zone-boundary point k = (0, 0.5, 0)", "least_direct_gap_eV": 3.04, "least_direct_gap_at": "zone-boundary point k = (0, 0.5, 0)", "band_gap_with_spin_orbit_eV": 2.93}, "structure": {"cell": {"a": 7.823, "b": 8.105, "c": 8.277, "alpha": 100.86, "beta": 102.58, "gamma": 94.2}, "sites": [["C", "2i", 0.1031, 0.2412, 0.4085], ["C", "2i", 0.2056, 0.9062, 0.1289], ["C", "2i", 0.2631, 0.8649, 0.9729], ["C", "2i", 0.2838, 0.9868, 0.8764], ["C", "2i", 0.3033, 0.7021, 0.9126], ["C", "2i", 0.3409, 0.9495, 0.7289], ["C", "2i", 0.3609, 0.6607, 0.7644], ["C", "2i", 0.3787, 0.7861, 0.6742], ["H", "2i", 0.0869, 0.4797, 0.3665], ["H", "2i", 0.0974, -0.016, 0.3878], ["H", "2i", 0.1471, 0.332, 0.2096], ["H", "2i", 0.1895, 0.806, 0.1974], ["H", "2i", 0.2527, 0.1134, 0.9195], ["H", "2i", 0.3541, 0.0452, 0.6556], ["H", "2i", 0.3871, 0.5332, 0.7194], ["N", "2i", 0.1232, 0.3638, 0.3259], ["N", "2i", 0.1315, 0.0845, 0.3369], ["N", "2i", 0.1792, 0.0586, 0.1876], ["S", "2i", 0.0536, 0.2729, 0.6002], ["Cl", "2i", 0.2808, 0.5422, 0.023], ["Cl", "2i", 0.4438, 0.7363, 0.4855]], "relaxed_in": "r²SCAN+rVV10", "starting_structure": "a measured one from the Crystallography Open Database"}, "ground_state": {"method": "r²SCAN+rVV10", "program": "dft", "energy_above_hull_meV_per_atom": 317, "band_gap_eV": 2.23, "magnetic_order": "none"}, "notes_on_the_results": {"notes": ["Spin–orbit coupling doesn't change the gap in r²SCAN on this structure, and so is taken not to change HSE06's."]}, "run_times": {"this_property": ["HSE06 single point with band energies (42 atoms, 18 k-points, bands at 6 k-points): 22 s on 16 vCPUs (AMD EPYC).", "r²SCAN single point, 2 runs (42 atoms): 7 s (18 k-points) and 12 s (96 k-points) on 16 vCPUs (AMD EPYC).", "r²SCAN single point with band energies, 2 runs (42 atoms, 18 k-points): 9 s (bands at 30 k-points) and 21 s (bands at 106 k-points) on 16 vCPUs (AMD EPYC).", "r²SCAN+SOC single point with band energies (42 atoms, 18 k-points, with a search for the band edges over many further k-points): 17 s on 16 vCPUs (AMD EPYC).", "Together these used 23 vCPU-minutes.", "Of these, the runs added for a study of the band edges with spin–orbit coupling (methods run: r²SCAN, r²SCAN+SOC) used 18 vCPU-minutes.", "A calculation may also rest on runs that weren't added for it."]}}